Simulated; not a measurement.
{"formula": "AlCrW2O8", "space_group": "P2/c", "property": "infrared spectrum", "method": {"name": "r²SCAN+U (U = 1 eV on Cr and 3 eV on W), from the harmonic vibrations at Γ and the Born charges, with those charges from Berry phases, and with the electronic permittivity in HSE06", "program": "dft", "known_error": "In our tests of r²SCAN on 200 measured infrared and Raman lines of 41 crystals, half of the frequencies were within 1.6% and nine in ten within 7%, soft ones worst, but no intensity was compared with a measurement; none of those tests was on a magnet."}, "notes": ["In our tests HSE06's electronic permittivity was 5% below the measured one in MnO, and 7 to 25% below PBEsol+U's in four oxides.", "By symmetry, the optical modes are 17Ag + 19Bg, seen in Raman spectra alone; and 16Au + 17Bu, seen in infrared spectra alone.", "Only a few kinds of bond are examined in naming a mode's motion, so it may also stretch others.", "The magnetic order has less symmetry than the atoms, and the modes are averaged over its domains, so any splitting that it causes is left out.", "The lines are at their harmonic, transverse frequencies. Stability away from Γ wasn't calculated. Intensities are areas, averaged over directions and for a mole of the formula as it's written. A relative one has the largest as 100, and is null where symmetry forbids the line. Brackets give the direction of the field that is absorbed. Only the main shares of the kinetic energy are given.", "The values leave out spin–orbit coupling.", "The remaining notes are on the crystal's structure and ground state.", "The gap in r²SCAN+U may be too narrow, but a U on Mo or W can also open a gap in a crystal that is really a metal.", "The magnetic orders were compared without spin–orbit coupling, which is strong on W, and can change which is lowest.", "r²SCAN+U can choose the wrong magnetic order, or give one to a crystal that really has none."], "caution": "The crystal's structure or ground state is in some doubt; see the notes after the results.", "structure": {"cell": {"a": 4.989, "b": 5.464, "c": 10.265, "beta": 118.2}, "sites": [["Al", "2e", 0, 0.15, 0.25], ["Cr", "2f", 0.5, 0.8594, 0.25], ["W", "4g", 0.2602, 0.338, 0.0032], ["O", "4g", 0.2025, 0.384, 0.6101], ["O", "4g", 0.2095, 0.1169, 0.138], ["O", "4g", 0.2688, 0.1227, 0.8643], ["O", "4g", 0.2951, 0.3716, 0.3778]], "relaxed_in": "r²SCAN+U (U = 1 eV on Cr and 3 eV on W)", "starting_structure": "a calculated one from the Materials Project"}, "values": {"infrared_active_lines": 33, "strongest_line_cm-1": 603, "its_intensity_km_per_mol": 2112, "total_intensity_km_per_mol": 14610, "highest_polar_longitudinal_frequency_cm-1": 841, "lines": [{"frequency_cm-1": 111, "symmetry": "Au (∥ b)", "relative_intensity": 0, "raman_active": false, "kinetic_energy": "W 91%"}, {"frequency_cm-1": 115, "symmetry": "Ag", "relative_intensity": null, "raman_active": true, "kinetic_energy": "W 88%"}, {"frequency_cm-1": 115, "symmetry": "Bg", "relative_intensity": null, "raman_active": true, "kinetic_energy": "W 84%"}, {"frequency_cm-1": 128, "symmetry": "Bu (⊥ b)", "relative_intensity": 0, "raman_active": false, "kinetic_energy": "W 84%"}, {"frequency_cm-1": 146, "symmetry": "Ag", "relative_intensity": null, "raman_active": true, "kinetic_energy": "W 85%"}, {"frequency_cm-1": 147, "symmetry": "Bg", "relative_intensity": null, "raman_active": true, "kinetic_energy": "W 93%"}, {"frequency_cm-1": 169, "symmetry": "Au (∥ b)", "relative_intensity": 0, "raman_active": false, "kinetic_energy": "W 83%, O 17%"}, {"frequency_cm-1": 186, "symmetry": "Bg", "relative_intensity": null, "raman_active": true, "kinetic_energy": "W 50%, O 27%, Cr 22%"}, {"frequency_cm-1": 212, "symmetry": "Ag", "relative_intensity": null, "raman_active": true, "kinetic_energy": "W 78%, O 20%"}, {"frequency_cm-1": 218, "symmetry": "Bu (⊥ b)", "relative_intensity": 19, "raman_active": false, "kinetic_energy": "O 38%, W 29%, Cr 27%"}, {"frequency_cm-1": 219, "symmetry": "Bg", "relative_intensity": null, "raman_active": true, "kinetic_energy": "W 38%, O 34%, Cr 19%"}, {"frequency_cm-1": 223, "symmetry": "Ag", "relative_intensity": null, "raman_active": true, "kinetic_energy": "O 54%, Cr 21%, W 15%"}, {"frequency_cm-1": 241, "symmetry": "Bg", "relative_intensity": null, "raman_active": true, "kinetic_energy": "O 73%"}, {"frequency_cm-1": 248, "symmetry": "Bu (⊥ b)", "relative_intensity": 6, "raman_active": false, "kinetic_energy": "O 66%, Cr 29%"}, {"frequency_cm-1": 262, "symmetry": "Bu (⊥ b)", "relative_intensity": 3, "raman_active": false, "kinetic_energy": "O 82%"}, {"frequency_cm-1": 276, "symmetry": "Bg", "relative_intensity": null, "raman_active": true, "kinetic_energy": "O 52%, Cr 43%"}, {"frequency_cm-1": 278, "symmetry": "Au (∥ b)", "relative_intensity": 3, "raman_active": false, "kinetic_energy": "O 51%, Cr 32%, W 17%"}, {"frequency_cm-1": 293, "symmetry": "Bg", "relative_intensity": null, "raman_active": true, "kinetic_energy": "O 47%, Cr 29%, Al 24%"}, {"frequency_cm-1": 295, "symmetry": "Bu (⊥ b)", "relative_intensity": 32, "raman_active": false, "kinetic_energy": "O 65%, W 15%"}, {"frequency_cm-1": 295, "symmetry": "Au (∥ b)", "relative_intensity": 17, "raman_active": false, "kinetic_energy": "O 69%, W 21%"}, {"frequency_cm-1": 304, "symmetry": "Bu (⊥ b)", "relative_intensity": 6, "raman_active": false, "kinetic_energy": "O 72%, Cr 23%"}, {"frequency_cm-1": 307, "symmetry": "Ag", "relative_intensity": null, "raman_active": true, "kinetic_energy": "O 85%"}, {"frequency_cm-1": 328, "symmetry": "Ag", "relative_intensity": null, "raman_active": true, "kinetic_energy": "O 66%, Cr 19%"}, {"frequency_cm-1": 330, "symmetry": "Au (∥ b)", "relative_intensity": 2, "raman_active": false, "kinetic_energy": "O 50%, Cr 30%, Al 18%"}, {"frequency_cm-1": 349, "symmetry": "Ag", "relative_intensity": null, "raman_active": true, "kinetic_energy": "O 58%, Cr 32%"}, {"frequency_cm-1": 352, "symmetry": "Bu (⊥ b)", "relative_intensity": 26, "raman_active": false, "kinetic_energy": "O 50%, Al 32%"}, {"frequency_cm-1": 361, "symmetry": "Bg", "relative_intensity": null, "raman_active": true, "kinetic_energy": "O 82%, Al 17%"}, {"frequency_cm-1": 367, "symmetry": "Au (∥ b)", "relative_intensity": 53, "raman_active": false, "kinetic_energy": "O 69%, Al 21%"}, {"frequency_cm-1": 374, "symmetry": "Bg", "relative_intensity": null, "raman_active": true, "kinetic_energy": "O 87%"}, {"frequency_cm-1": 378, "symmetry": "Au (∥ b)", "relative_intensity": 22, "raman_active": false, "kinetic_energy": "O 84%"}, {"frequency_cm-1": 383, "symmetry": "Au (∥ b)", "relative_intensity": 5, "raman_active": false, "kinetic_energy": "O 87%"}, {"frequency_cm-1": 389, "symmetry": "Bg", "relative_intensity": null, "raman_active": true, "kinetic_energy": "O 63%, Cr 20%, Al 17%"}, {"frequency_cm-1": 392, "symmetry": "Ag", "relative_intensity": null, "raman_active": true, "kinetic_energy": "Al 52%, O 45%", "motion": "stretches Al–O"}, {"frequency_cm-1": 406, "symmetry": "Bu (⊥ b)", "relative_intensity": 48, "raman_active": false, "kinetic_energy": "O 61%, Cr 33%"}, {"frequency_cm-1": 420, "symmetry": "Ag", "relative_intensity": null, "raman_active": true, "kinetic_energy": "O 96%"}, {"frequency_cm-1": 424, "symmetry": "Au (∥ b)", "relative_intensity": 1, "raman_active": false, "kinetic_energy": "O 79%"}, {"frequency_cm-1": 427, "symmetry": "Bu (⊥ b)", "relative_intensity": 53, "raman_active": false, "kinetic_energy": "Al 41%, O 29%, Cr 24%"}, {"frequency_cm-1": 438, "symmetry": "Bg", "relative_intensity": null, "raman_active": true, "kinetic_energy": "Al 50%, O 31%"}, {"frequency_cm-1": 451, "symmetry": "Bu (⊥ b)", "relative_intensity": 49, "raman_active": false, "kinetic_energy": "Al 49%, O 40%"}, {"frequency_cm-1": 467, "symmetry": "Ag", "relative_intensity": null, "raman_active": true, "kinetic_energy": "O 91%"}, {"frequency_cm-1": 471, "symmetry": "Bu (⊥ b)", "relative_intensity": 43, "raman_active": false, "kinetic_energy": "O 75%, Al 16%"}, {"frequency_cm-1": 472, "symmetry": "Bg", "relative_intensity": null, "raman_active": true, "kinetic_energy": "O 68%, Al 16%"}, {"frequency_cm-1": 500, "symmetry": "Bg", "relative_intensity": null, "raman_active": true, "kinetic_energy": "O 73%, Al 26%", "motion": "stretches W–O and Al–O"}, {"frequency_cm-1": 503, "symmetry": "Au (∥ b)", "relative_intensity": 24, "raman_active": false, "kinetic_energy": "O 91%"}, {"frequency_cm-1": 509, "symmetry": "Ag", "relative_intensity": null, "raman_active": true, "kinetic_energy": "O 95%", "motion": "stretches W–O"}, {"frequency_cm-1": 512, "symmetry": "Bu (⊥ b)", "relative_intensity": 9, "raman_active": false, "kinetic_energy": "O 95%", "motion": "stretches W–O"}, {"frequency_cm-1": 517, "symmetry": "Au (∥ b)", "relative_intensity": 35, "raman_active": false, "kinetic_energy": "O 89%", "motion": "stretches W–O"}, {"frequency_cm-1": 524, "symmetry": "Ag", "relative_intensity": null, "raman_active": true, "kinetic_energy": "O 94%"}, {"frequency_cm-1": 526, "symmetry": "Ag", "relative_intensity": null, "raman_active": true, "kinetic_energy": "O 95%", "motion": "stretches W–O"}, {"frequency_cm-1": 535, "symmetry": "Bg", "relative_intensity": null, "raman_active": true, "kinetic_energy": "O 84%"}, {"frequency_cm-1": 537, "symmetry": "Bu (⊥ b)", "relative_intensity": 23, "raman_active": false, "kinetic_energy": "O 93%"}, {"frequency_cm-1": 547, "symmetry": "Au (∥ b)", "relative_intensity": 35, "raman_active": false, "kinetic_energy": "O 97%", "motion": "stretches W–O"}, {"frequency_cm-1": 550, "symmetry": "Bg", "relative_intensity": null, "raman_active": true, "kinetic_energy": "O 94%", "motion": "stretches W–O"}, {"frequency_cm-1": 556, "symmetry": "Bu (⊥ b)", "relative_intensity": 14, "raman_active": false, "kinetic_energy": "O 87%", "motion": "stretches W–O"}, {"frequency_cm-1": 593, "symmetry": "Au (∥ b)", "relative_intensity": 31, "raman_active": false, "kinetic_energy": "O 96%", "motion": "stretches W–O and Al–O"}, {"frequency_cm-1": 602, "symmetry": "Bg", "relative_intensity": null, "raman_active": true, "kinetic_energy": "O 92%", "motion": "stretches W–O"}, {"frequency_cm-1": 603, "symmetry": "Bu (⊥ b)", "relative_intensity": 100, "raman_active": false, "kinetic_energy": "O 94%", "motion": "stretches W–O"}, {"frequency_cm-1": 610, "symmetry": "Bg", "relative_intensity": null, "raman_active": true, "kinetic_energy": "O 97%", "motion": "stretches W–O"}, {"frequency_cm-1": 616, "symmetry": "Ag", "relative_intensity": null, "raman_active": true, "kinetic_energy": "O 97%", "motion": "stretches W–O"}, {"frequency_cm-1": 648, "symmetry": "Ag", "relative_intensity": null, "raman_active": true, "kinetic_energy": "O 96%", "motion": "stretches W–O"}, {"frequency_cm-1": 662, "symmetry": "Bu (⊥ b)", "relative_intensity": 23, "raman_active": false, "kinetic_energy": "O 96%", "motion": "stretches W–O and Al–O"}, {"frequency_cm-1": 678, "symmetry": "Ag", "relative_intensity": null, "raman_active": true, "kinetic_energy": "O 98%", "motion": "stretches W–O"}, {"frequency_cm-1": 685, "symmetry": "Au (∥ b)", "relative_intensity": 0, "raman_active": false, "kinetic_energy": "O 98%", "motion": "stretches W–O"}, {"frequency_cm-1": 702, "symmetry": "Bg", "relative_intensity": null, "raman_active": true, "kinetic_energy": "O 95%", "motion": "stretches W–O"}, {"frequency_cm-1": 757, "symmetry": "Au (∥ b)", "relative_intensity": 6, "raman_active": false, "kinetic_energy": "O 99%", "motion": "stretches W–O"}, {"frequency_cm-1": 791, "symmetry": "Bu (⊥ b)", "relative_intensity": 1, "raman_active": false, "kinetic_energy": "O 99%", "motion": "stretches W–O"}, {"frequency_cm-1": 810, "symmetry": "Bg", "relative_intensity": null, "raman_active": true, "kinetic_energy": "O 90%", "motion": "stretches W–O"}, {"frequency_cm-1": 832, "symmetry": "Au (∥ b)", "relative_intensity": 3, "raman_active": false, "kinetic_energy": "O 94%", "motion": "stretches W–O"}, {"frequency_cm-1": 839, "symmetry": "Ag", "relative_intensity": null, "raman_active": true, "kinetic_energy": "O 98%", "motion": "stretches W–O"}]}, "ground_state": {"method": "r²SCAN+U", "program": "dft", "energy_above_hull_meV_per_atom": 48, "magnetic_order": "antiferromagnetic"}, "notes_on_the_results": {"notes": ["The Born charges, as means over directions and each element's atoms, are 3.79 for Al, 3.77 for Cr, 6.02 for W and −2.45 for O. A line's dipole needn't follow from the mean Born charges, since their principal values run from 4.74 to 7.49 for W and from −4.72 to −0.94 for O.", "The remaining notes are on the crystal's structure and ground state.", "A U works against bonds between atoms of Mo or W, and favours moments in their place. In this crystal, atoms of Mo or W have moments, and their polyhedra share edges or faces. Not all such neighbours really bond. But if these do, their moments, their couplings and the gap may be false, and a form with shorter bonds may be more stable. An oxide may also seem much more stable than it is: of 36 with such moments, the U lowered the energy above the hull in 28, and by over 100 meV per atom in 11."]}, "run_times": {"this_property": ["r²SCAN+U finite-difference Γ-point phonons with their ground state (48 atoms, 60 k-points, spin-polarised): 4.5 h on 16 vCPUs (Intel Xeon).", "r²SCAN+U single point with Berry-phase polarisation, 145 runs (48 atoms, 100 k-points, spin-polarised): 92 s to 8.4 min each on 16 vCPUs, summing to 12 h.", "HSE06 single point (48 atoms, 20 k-points, spin-polarised): 53 min on 16 vCPUs (Intel Xeon).", "HSE06 DFPT permittivity and Born charges with their ground state (48 atoms, 20 k-points, further k-points of its own for the field's response, spin-polarised): 48 min on 32 vCPUs (Intel Xeon).", "Together these used 303 vCPU-hours."]}}